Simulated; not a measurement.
{"formula": "AgGaSe2", "space_group": "P-4m2", "property": "spin–orbit splittings at the band edges", "method": {"name": "r²SCAN with spin–orbit coupling", "program": "dft", "known_error": "In our tests on 11 semiconductors with no atom heavier than tellurium, r²SCAN's split-off energies were typically 5% under the measured ones (in Carrier and Wei, arXiv:cond-mat/0403409), while its gaps are usually too narrow, and its spin splittings have had only one test against measurement (Sakano et al., arXiv:1205.3005)."}, "notes": ["The bands, and so the gap, were made self-consistent with spin–orbit coupling, with no atom moved.", "The remaining notes are on the crystal's structure and ground state.", "r²SCAN+rVV10 puts Cu's and Ag's filled d levels too high, so such a compound's gap is typically 0.6 to 1.1 eV too narrow, and can close."], "caution": "Some of these results are doubtful; see the notes after them.", "structure": {"cell": {"a": 3.929, "c": 6.329}, "sites": [["Ag", "1a", 0, 0, 0], ["Ga", "1c", 0.5, 0.5, 0.5], ["Se", "2g", 0, 0.5, 0.2747]], "relaxed_in": "r²SCAN+rVV10", "starting_structure": "a calculated one from the Materials Project"}, "values": {"r²SCAN_gap_without_the_coupling_eV": 0.4, "r²SCAN_gap_with_the_coupling_eV": 0.33, "valence_top_at": "Γ", "conduction_bottom_at": "Γ", "valence_spin_splitting_meV": 0, "valence_spin_splitting_coefficient_α_eV_Å": 0.29, "conduction_spin_splitting_meV": 0, "conduction_spin_splitting_coefficient_α_eV_Å": 0.41}, "measured": ["Measured on AgGaSe2 (I-42d): band gap 1.83 eV.", "Measured on AgGaSe2 (I-42d): band gap 1.7 eV (optical absorption edge).", "Measured on AgGaSe2 (chalcopyrite, I-42d): band gap 1.85 eV."], "ground_state": {"method": "r²SCAN+rVV10", "program": "dft", "energy_above_hull_meV_per_atom": 35, "magnetic_order": "none"}, "notes_on_the_results": {"notes": ["r²SCAN's gap with the coupling, 0.33 eV, is well under HSE06's with spin–orbit coupling, 0.88, which can make the spin splittings many times too large.", "Without the coupling, neither edge is a threefold level that lies clear of the other bands, so no split-off energy is given.", "Spins at the valence edge: the band's two branches lie within 1 meV of each other. Near Γ they part by 2αk, with a linear coefficient α of 0.29 eV Å across [0 0 1] and next to nothing along it. The two branches carry next to no spin.", "Spins at the conduction edge: the band's two branches lie within 1 meV of each other. Near Γ they part by 2αk, with a linear coefficient α of 0.41 eV Å across [0 0 1] and next to nothing along it. The spins turn the opposite way to k as k goes round the point, in Dresselhaus's pattern. Their component along any one axis makes up at most 50% of their squared length, with each direction of k weighted by its splitting squared. Rashba's pattern makes up 0% of the spins' squared length, with the same weights.", "The remaining notes are on the crystal's structure and ground state.", "The crystal lies 35 meV per atom above another structure of this formula, a measured one (COD 1509351) in space group I-42d."]}, "run_times": {"this_property": ["r²SCAN single point, 2 runs (4 atoms): 6 s (96 k-points) and 10 s (384 k-points) on 4 vCPUs (AMD EPYC).", "r²SCAN single point with band energies, 2 runs (4 atoms, 216 k-points): 6 s (bands at 3 k-points) and 12 s (bands at 144 k-points) on 4 vCPUs (AMD EPYC).", "r²SCAN+SOC single point with band energies (4 atoms, 150 k-points, with a search for the band edges over many further k-points): 11 s on 16 vCPUs (AMD EPYC).", "Together these used 5.2 vCPU-minutes."]}}